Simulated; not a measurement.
{"formula": "Cu4CdZnSn2S8", "space_group": "P-42m", "property": "point defect", "of": {"defect": "N on S's site", "site": ["S", "4n", 0.2558, 0.2558, 0.6303]}, "method": {"name": "HSE06 supercell at one k-point, with the atoms held where r²SCAN left them after a search in PBEsol, and corrected for its size", "program": "VASP 6.6.1, with our DFT code for the band gap and the permittivities, and pydefect 0.10.1 for the correction"}, "notes": ["Only the nearest neighbours are listed, so longer bonds may be left out.", "The remaining notes are on the crystal's structure and ground state.", "r²SCAN puts Cu's and Ag's filled d levels too high, so such a compound's gap is typically 0.6 to 1.1 eV too narrow, and can close."], "caution": "Some of these results are doubtful; see the notes after them.", "values": {"host_band_gap_eV": 1.14, "stable_charges": [0, -1], "transition_levels": [{"charges": "0/-1", "above_valence_band_eV": null, "below_conduction_band_eV": null}]}, "structure": {"cell": {"a": 5.488, "c": 10.894}, "sites": [["Cu", "4m", 0, 0.5, 0.256], ["Cd", "1a", 0, 0, 0], ["Zn", "1b", 0.5, 0.5, 0.5], ["Sn", "1c", 0, 0, 0.5], ["Sn", "1d", 0.5, 0.5, 0], ["S", "4n", 0.2569, 0.2569, 0.142], ["S", "4n", 0.2558, 0.2558, 0.6303]], "relaxed_in": "r²SCAN", "starting_structure": "a calculated one from the Materials Project"}, "ground_state": {"method": "r²SCAN", "program": "our DFT code", "energy_above_hull_meV_per_atom": 10, "magnetic_order": "none"}, "notes_on_the_results": {"notes": ["Charges from +1 to −1 were calculated, in a supercell of 64 atoms whose images lie 11.0 Å apart. There, at one mean-value k-point, away from Γ, VASP relaxed ten defect structures with PBEsol, and then, with r²SCAN, the best at each charge that the defect held. A relaxation stops, often at its first step in the second functional, once it is predicted to gain under 4 meV more in the first or 8 meV in the second, and that gain is counted. One that runs out of steps may have up to 50 meV left. The size correction (after Kumagai and Oba) uses a static permittivity of 11.0 to 11.5 by axis, from our DFT code's perturbation theory with r²SCAN. That functional gives this crystal a direct gap of only 0.31 eV, so the permittivity is a rough one, from a coarse k-mesh that avoids the points of high symmetry. Of two sites it is on the one that is lowest at a charge of −1, by 0.08 eV in PBEsol. Its other charges were started only there, and on another site its levels may differ.", "VASP then ran HSE06 on two of the defect's structures and on the perfect cell, with the atoms held. Those are the states that were stable in r²SCAN or might become so, and the hybrid hasn't tested any other charge. The valence-band top is the perfect cell's highest level, moved by r²SCAN's step from its k-point to the true top, and the gap of 1.1 eV is HSE06's by our DFT code. These values leave out spin–orbit coupling, which narrows the ground state's gap by 0.02 eV.", "A carrier that is widely spread in r²SCAN isn't shown to be localised in the hybrid. In so small a cell its exchange with itself and the size correction then make its level too deep, so that isn't settled. In our tests such acceptors came out 0.15 to 0.35 eV deeper than measured.", "As the Fermi level rises through the gap, the defect's charge goes from 0 to −1. (0/−1) isn't settled, and came out 0.27 eV above the valence-band top and 0.86 eV below the conduction-band bottom. No positive state was found to be stable in the gap.", "Counting from the valence-band top, the study from r²SCAN's energies, in the same gap, has (0/−1) shallow, about 0.064 eV from the valence-band top by a hydrogen-like model.", "At a charge of −1, it has 2 Cu at 1.97 Å, 1 Zn at 1.98 Å and 1 Sn at 2.04 Å, where S had 2 Cu at 2.30 Å, 1 Zn at 2.37 Å and 1 Sn at 2.44 Å. At a charge of 0, with one unpaired electron and 62% of the atoms' spin on two Cu and one N, it has 2 Cu at 1.97 Å, 1 Zn at 1.98 Å and 1 Sn at 2.04 Å, where S had 2 Cu at 2.30 Å, 1 Zn at 2.37 Å and 1 Sn at 2.44 Å."], "on_the_method": {"known_error": "Only two deep acceptors' levels were checked, which were 0.06 and 0.13 eV deeper than measured."}}, "run_times": {"this_property": ["Our DFT code, r²SCAN single point (16 atoms, 36 k-points): 11 s on 4 vCPUs (Intel Xeon).", "Our DFT code, HSE06 single point with band energies (16 atoms, 75 k-points, bands at 4 k-points): 4.2 min on 16 vCPUs (Intel Xeon).", "Our DFT code, r²SCAN single point with band energies (16 atoms, 64 k-points, bands at 4 k-points): 12 s on 4 vCPUs (Intel Xeon).", "Our DFT code, r²SCAN DFPT permittivity and Born charges with their ground state (16 atoms, 32 k-points): 3.0 min on 16 vCPUs (Intel Xeon).", "Our DFT code, r²SCAN DFPT Γ-point phonons with their ground state (16 atoms, 32 k-points): 17 min on 16 vCPUs (Intel Xeon).", "pydefect, finite-size charge corrections, 10 runs: 2 to 3 s each on 4 vCPUs, summing to 27 s.", "Its runs, timed or not, include those on the perfect crystal, and the semilocal search for the defect's structures."]}}